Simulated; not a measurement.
{"formula": "RbMgRhCl6", "space_group": "P312", "property": "effective masses", "method": {"name": "r²SCAN+rVV10 without spin–orbit coupling or phonons, as the bare bands' conductivity masses, averaged over each edge's carriers at 300 K", "program": "The DFT code and BoltzTraP2 26.3.1"}, "notes": ["A carrier's mass is the harmonic mean over directions.", "The distance to the next band is the least at one k-point, among the states within 0.1 eV of the edge.", "Coordinates of k are in the reciprocal axes of the conventional cell.", "The remaining notes are on the crystal's structure and ground state.", "In our tests on compounds of Rh, Ir, Pd, Pt or Au with oxygen or a halogen, the gap in r²SCAN+rVV10 was typically 30 to 50% narrower than HSE06's, which may itself be too wide."], "caution": "Some of these results are doubtful; see the notes after them.", "structure": {"cell": {"a": 6.232, "c": 7.357}, "sites": [["Rb", "1a", 0, 0, 0], ["Mg", "1d", "1/3", "2/3", 0.5], ["Rh", "1f", "2/3", "1/3", 0.5], ["Cl", "6l", 0.3691, 0.0167, 0.3149]], "relaxed_in": "r²SCAN+rVV10", "starting_structure": "a calculated one from the Alexandria database"}, "values": {"electron_mass_mₑ": 9.6, "electron_masses_by_direction_mₑ": {"in the ab plane": 10, "along c": 8.8}, "electron_density_of_states_mass_mₑ": 14, "effective_density_of_conduction_states_at_300_K_per_cm3": 1.3e+21, "conduction_bottom_at": "near k = (0.33, 0.33, 0.2)", "distance_to_the_next_conduction_band_eV": 0.01, "hole_mass_mₑ": 12, "hole_masses_by_direction_mₑ": {"in the ab plane": 12, "along c": 14}, "hole_density_of_states_mass_mₑ": 14, "effective_density_of_valence_states_at_300_K_per_cm3": 1.3e+21, "valence_top_at": "M", "distance_to_the_next_valence_band_eV": 0.0}, "ground_state": {"method": "r²SCAN+rVV10", "program": "dft", "energy_above_hull_meV_per_atom": 31, "magnetic_order": "none"}, "notes_on_the_results": {"on_the_method": {"known_error": "We have no test on bands as narrow as its electrons' and holes', whose masses depend strongly on the functional, and whose real carriers often hop as small polarons."}}, "run_times": {"this_property": ["r²SCAN+rVV10 single point with band energies, 2 runs (9 atoms, 48 k-points): 14 s (bands at 40 k-points) and 18 s (bands at 1 k-point) on 4 vCPUs (Intel Xeon).", "r²SCAN+rVV10 single point with band energies, 3 runs (9 atoms, 48 k-points): from 9 s (bands at 170 k-points) to 31 s (bands at 320 k-points) on 16 vCPUs (Intel Xeon), summing to 61 s.", "BoltzTraP2, band interpolation and Boltzmann transport (9 atoms, 5 bands, 170 irreducible k-points): 4 s on 4 vCPUs (AMD EPYC).", "Together these used 19 vCPU-minutes."]}}